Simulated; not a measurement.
{"material": "amorphous Al₀.₅In₀.₅O₁.₂₉N₀.₁₄ on GaN", "family": "amorphous insulators on GaN and silicon carbide", "design": {"channel": "GaN", "host": "Al", "guest": "In", "share": 0.5, "nitrogen": 0.1}, "what": "one cell of amorphous Al₀.₅In₀.₅O₁.₂₉N₀.₁₄", "formula": "Al25In25N8O63", "method": "Quenched from the melt with the learned potential PET-MAD, which also gave the vibrations, and relaxed with its cell in r²SCAN (our DFT code). The gap with vibrations is from one snapshot, so its difference from the gap at rest is noisy. A gap is at Γ. It passes over one filled level for every 20 anions, and up to as many empty ones that are spread over fewer than ten atoms. The optical permittivity is from r²SCAN in VASP.", "check_against_measurements": {"summary": "Barriers for holes were compared with 18 photoemission values from three groups, mostly of simple oxides on GaN. A change of insulator within one group's values was 0.63 eV off, against 1.03 eV for predicting no change, but among the metal oxides alone it was hardly better than predicting no change. Barriers for electrons failed the same check (1.6 eV off, no better than no change), and oxynitrides, the interface's own dipole and the other properties are unchecked.", "properties": {"barrier for holes": {"bar": "missed, with an error in a change of 0.63 eV, where 0.5 was allowed and predicting no change gives 1.03", "least_change_taken_as_resolved": "0.65 eV"}}, "failed": {"barrier for electrons": "an error in a change of 1.63 eV, against a bar of 0.50 and 1.60 for predicting no change"}}, "caveats": ["By our own rule, a cell is partly crystallised if its cations' strongest Bragg peak is over half a perfect crystal's. Glassy ones have 0.15 to 0.4 of it, and some lie between.", "The hybrid's gaps of these glasses can miss those of real films by about 2 eV either way. Silica's is 9.9 eV against a measured 8.9 (Afanas'ev and Stesmans, 2000), and MgO's barriers on GaN are 2.3 eV for holes and 0.1 for electrons, against a measured 1.2 and 2.8 (Supardan and colleagues, 2019)."], "caution": "Some of these results are doubtful; see the notes after them.", "quench_ps": 13.8, "partly_crystallised": false, "density_g_cm3": 5.037, "optical_permittivity_zz": 34.408, "gap_ev": {"r2scan": 3.345, "hse06": 4.241, "dielectric_dependent_pbe0": 3.161, "dielectric_dependent_pbe0_with_vibrations": 3.017}, "cations": {"Al": {"anions_around": 4.4, "median_bond_angstrom": 1.796}, "In": {"anions_around": 5.0, "median_bond_angstrom": 2.165}}, "largest_force_left_ev_angstrom": 0.041, "structure_from_learned_potential": {"lattice_angstrom": [[11.54, 0.0, 0.0], [0.0, 11.54, 0.0], [0.0, 0.0, 11.54]], "sites_fractional": [["In", 0.2991, 0.7745, 0.0179], ["Al", 0.0311, 0.1902, 0.5943], ["In", 0.9746, 0.2219, 0.198], ["Al", 0.9258, 0.3989, 0.8845], ["In", 0.3252, 0.0108, 0.8569], ["O", 0.3987, 0.8135, 0.477], ["O", 0.744, 0.2286, 0.4209], ["O", 0.739, 0.0277, 0.2426], ["O", 0.0033, 0.8734, 0.6408], ["In", 0.6975, 0.5737, 0.574], ["O", 0.1657, 0.8641, 0.8546], ["In", 0.1638, 0.9978, 0.1346], ["O", 0.0546, 0.8606, 0.0818], ["N", 0.8322, 0.979, 0.4857], ["In", 0.6219, 0.6557, 0.8175], ["Al", 0.4576, 0.4553, 0.7016], ["O", 0.7058, 0.7355, 0.1109], ["Al", 0.247, 0.3649, 0.5832], ["O", 0.1241, 0.2898, 0.6621], ["In", 0.7381, 0.8415, 0.252], ["O", 0.6984, 0.8051, 0.9046], ["O", 0.918, 0.7796, 0.8861], ["O", 0.8789, 0.3639, 0.7434], ["O", 0.5998, 0.2535, 0.0175], ["O", 0.8362, 0.7143, 0.5286], ["O", 0.4862, 0.3864, 0.8361], ["In", 0.3088, 0.3192, 0.1862], ["O", 0.2066, 0.7188, 0.1899], ["In", 0.4324, 0.0139, 0.1641], ["N", 0.8394, 0.2441, 0.0652], ["O", 0.4916, 0.1735, 0.5109], ["O", 0.6011, 0.4271, 0.6386], ["In", 0.4066, 0.5074, 0.9542], ["O", 0.9325, 0.1183, 0.6861], ["O", 0.3875, 0.163, 0.2545], ["O", 0.1512, 0.1703, 0.8599], ["O", 0.0363, 0.6034, 0.6708], ["O", 0.2705, 0.2514, 0.478], ["Al", 0.0359, 0.87, 0.9297], ["In", 0.0902, 0.4257, 0.3389], ["O", 0.7755, 0.6048, 0.7414], ["In", 0.8066, 0.1988, 0.7959], ["In", 0.6883, 0.8755, 0.553], ["Al", 0.4034, 0.2257, 0.399], ["Al", 0.4257, 0.0367, 0.5692], ["In", 0.8341, 0.6642, 0.0102], ["Al", 0.5551, 0.6409, 0.1089], ["Al", 0.0219, 0.1349, 0.934], ["In", 0.7085, 0.109, 0.0711], ["O", 0.5448, 0.694, 0.2612], ["O", 0.3283, 0.0423, 0.4484], ["O", 0.411, 0.5694, 0.131], ["O", 0.9423, 0.1026, 0.3235], ["Al", 0.8967, 0.9821, 0.6297], ["O", 0.7962, 0.9033, 0.7139], ["O", 0.4255, 0.3652, 0.3371], ["Al", 0.1674, 0.3145, 0.8101], ["Al", 0.7993, 0.086, 0.3723], ["O", 0.4558, 0.604, 0.7554], ["O", 0.1485, 0.4632, 0.5121], ["O", 0.9209, 0.3739, 0.2861], ["O", 0.5058, 0.9194, 0.8467], ["Al", 0.2864, 0.9031, 0.394], ["Al", 0.4328, 0.4902, 0.4241], ["O", 0.5908, 0.5611, 0.9725], ["Al", 0.0529, 0.7438, 0.1862], ["Al", 0.5729, 0.8675, 0.9723], ["N", 0.9, 0.247, 0.9477], ["O", 0.3843, 0.8798, 0.2733], ["O", 0.8361, 0.4892, 0.9693], ["O", 0.7148, 0.04, 0.8865], ["In", 0.1847, 0.5786, 0.7783], ["O", 0.4836, 0.759, 0.0277], ["In", 0.1755, 0.8779, 0.6612], ["O", 0.8238, 0.4656, 0.4967], ["Al", 0.8073, 0.9127, 0.8655], ["Al", 0.2923, 0.5931, 0.2233], ["N", 0.0806, 0.431, 0.8809], ["In", 0.0098, 0.9454, 0.4077], ["In", 0.4257, 0.7804, 0.6601], ["O", 0.1713, 0.9963, 0.3113], ["O", 0.6179, 0.8698, 0.386], ["Al", 0.5787, 0.0462, 0.7811], ["O", 0.9486, 0.9965, 0.9055], ["Al", 0.852, 0.339, 0.4168], ["Al", 0.4882, 0.7994, 0.3534], ["O", 0.3854, 0.4428, 0.5616], ["Al", 0.1924, 0.1341, 0.4025], ["N", 0.3339, 0.9565, 0.6799], ["Al", 0.4766, 0.2654, 0.9264], ["O", 0.3277, 0.5938, 0.3739], ["O", 0.1478, 0.2417, 0.2895], ["O", 0.4616, 0.1384, 0.844], ["O", 0.7763, 0.6596, 0.3198], ["In", 0.904, 0.7256, 0.6987], ["O", 0.5779, 0.5411, 0.4319], ["O", 0.6022, 0.7338, 0.6326], ["In", 0.6323, 0.2672, 0.5672], ["O", 0.5854, 0.9754, 0.0815], ["O", 0.2514, 0.7001, 0.6513], ["O", 0.9896, 0.634, 0.1022], ["O", 0.658, 0.1701, 0.7125], ["In", 0.9725, 0.4456, 0.6122], ["O", 0.2784, 0.4091, 0.7404], ["O", 0.3611, 0.3232, 0.0134], ["O", 0.9675, 0.2926, 0.5035], ["Al", 0.9037, 0.6817, 0.3938], ["O", 0.5585, 0.986, 0.6308], ["O", 0.037, 0.6093, 0.3767], ["Al", 0.6472, 0.5868, 0.3059], ["O", 0.9518, 0.8042, 0.2959], ["O", 0.1628, 0.8317, 0.4608], ["O", 0.0966, 0.0812, 0.5131], ["In", 0.1835, 0.6477, 0.4869], ["O", 0.0694, 0.1316, 0.0769], ["In", 0.1198, 0.5178, 0.0371], ["In", 0.7081, 0.3956, 0.0609], ["N", 0.3099, 0.963, 0.0356], ["O", 0.6411, 0.5057, 0.1812], ["N", 0.1966, 0.4663, 0.1952], ["N", 0.253, 0.6141, 0.9426]]}, "structure_after_r2scan": {"lattice_angstrom": [[11.575, 0.109, 0.23], [0.109, 11.307, -0.094], [0.23, -0.094, 11.757]], "sites_fractional": [["In", 0.3034, 0.7727, 0.0266], ["Al", 0.0281, 0.1937, 0.5997], ["In", 0.9691, 0.2252, 0.1959], ["Al", 0.9282, 0.4017, 0.885], ["In", 0.3056, 0.0204, 0.8559], ["O", 0.4132, 0.8524, 0.4828], ["O", 0.7452, 0.2302, 0.423], ["O", 0.7394, 0.0312, 0.2391], ["O", 0.006, 0.8755, 0.6316], ["In", 0.6872, 0.5694, 0.5726], ["O", 0.1628, 0.8752, 0.8475], ["In", 0.1587, 0.0041, 0.1368], ["O", 0.054, 0.8628, 0.0781], ["N", 0.833, 0.9853, 0.4874], ["In", 0.6289, 0.6404, 0.8233], ["Al", 0.451, 0.4537, 0.703], ["O", 0.7046, 0.7313, 0.1132], ["Al", 0.2462, 0.3666, 0.5828], ["O", 0.1266, 0.287, 0.6637], ["In", 0.7459, 0.8412, 0.247], ["O", 0.7047, 0.7967, 0.9056], ["O", 0.9234, 0.7786, 0.8822], ["O", 0.8869, 0.3626, 0.7472], ["O", 0.6042, 0.2531, 0.0051], ["O", 0.8353, 0.7218, 0.5264], ["O", 0.4796, 0.3816, 0.8334], ["In", 0.3166, 0.32, 0.1925], ["O", 0.2035, 0.7236, 0.1936], ["In", 0.4293, 0.0093, 0.155], ["N", 0.8373, 0.248, 0.0642], ["O", 0.4935, 0.1567, 0.5006], ["O", 0.5953, 0.4201, 0.6378], ["In", 0.4066, 0.5063, 0.9582], ["O", 0.9306, 0.1194, 0.6912], ["O", 0.388, 0.1587, 0.2515], ["O", 0.1541, 0.1671, 0.8573], ["O", 0.0417, 0.6084, 0.6753], ["O", 0.267, 0.2568, 0.4732], ["Al", 0.0358, 0.8713, 0.9288], ["In", 0.0917, 0.4238, 0.3442], ["O", 0.7779, 0.5987, 0.7295], ["In", 0.7971, 0.203, 0.8001], ["In", 0.6941, 0.8702, 0.5473], ["Al", 0.4014, 0.213, 0.3981], ["Al", 0.427, 0.0122, 0.5535], ["In", 0.8413, 0.6697, 0.0124], ["Al", 0.555, 0.6406, 0.1152], ["Al", 0.0195, 0.1361, 0.9321], ["In", 0.7093, 0.1081, 0.0681], ["O", 0.5442, 0.6945, 0.2674], ["O", 0.3211, 0.0507, 0.4428], ["O", 0.408, 0.5757, 0.1334], ["O", 0.942, 0.0985, 0.3157], ["Al", 0.895, 0.9844, 0.6283], ["O", 0.7993, 0.9005, 0.7147], ["O", 0.4282, 0.3584, 0.3404], ["Al", 0.1687, 0.3147, 0.806], ["Al", 0.7988, 0.0853, 0.3689], ["O", 0.4607, 0.605, 0.7634], ["O", 0.146, 0.463, 0.5165], ["O", 0.9228, 0.3753, 0.294], ["O", 0.5102, 0.9017, 0.8381], ["Al", 0.2854, 0.9088, 0.388], ["Al", 0.4328, 0.4875, 0.4247], ["O", 0.5889, 0.5514, 0.9773], ["Al", 0.0516, 0.7474, 0.1815], ["Al", 0.575, 0.8645, 0.9664], ["N", 0.8956, 0.2498, 0.946], ["O", 0.3879, 0.8779, 0.2723], ["O", 0.8313, 0.4953, 0.9629], ["O", 0.7113, 0.0372, 0.8847], ["In", 0.1862, 0.5874, 0.7833], ["O", 0.4872, 0.7595, 0.0317], ["In", 0.1773, 0.8825, 0.6567], ["O", 0.8255, 0.4721, 0.4994], ["Al", 0.8089, 0.9108, 0.8643], ["Al", 0.2903, 0.5973, 0.2307], ["N", 0.0827, 0.4319, 0.885], ["In", 0.0102, 0.9443, 0.4089], ["In", 0.4343, 0.7903, 0.6812], ["O", 0.1696, 0.9946, 0.3099], ["O", 0.6276, 0.8743, 0.383], ["Al", 0.5743, 0.0384, 0.7766], ["O", 0.9446, 0.9985, 0.9093], ["Al", 0.8533, 0.3392, 0.4233], ["Al", 0.4954, 0.8114, 0.3558], ["O", 0.3841, 0.4461, 0.5625], ["Al", 0.1874, 0.1383, 0.4018], ["N", 0.3319, 0.9642, 0.6814], ["Al", 0.478, 0.2614, 0.9249], ["O", 0.3274, 0.5951, 0.3772], ["O", 0.1449, 0.2396, 0.2897], ["O", 0.4589, 0.129, 0.8495], ["O", 0.777, 0.6559, 0.3204], ["In", 0.902, 0.7283, 0.6931], ["O", 0.5778, 0.5353, 0.43], ["O", 0.6011, 0.7306, 0.6246], ["In", 0.6239, 0.2537, 0.5661], ["O", 0.5863, 0.9749, 0.0744], ["O", 0.2589, 0.7028, 0.6527], ["O", 0.9918, 0.6324, 0.1029], ["O", 0.6563, 0.1647, 0.7125], ["In", 0.9659, 0.4548, 0.6147], ["O", 0.2793, 0.4087, 0.7378], ["O", 0.3664, 0.3228, 0.0198], ["O", 0.966, 0.2951, 0.5096], ["Al", 0.9011, 0.6784, 0.3935], ["O", 0.5582, 0.9787, 0.6302], ["O", 0.036, 0.607, 0.3893], ["Al", 0.6479, 0.5853, 0.3065], ["O", 0.9512, 0.8026, 0.2954], ["O", 0.1707, 0.8317, 0.4604], ["O", 0.0912, 0.0836, 0.5111], ["In", 0.1807, 0.6469, 0.4964], ["O", 0.0689, 0.1386, 0.0704], ["In", 0.1258, 0.5097, 0.0424], ["In", 0.7023, 0.3999, 0.0536], ["N", 0.306, 0.9636, 0.0328], ["O", 0.636, 0.5046, 0.1827], ["N", 0.199, 0.4671, 0.2004], ["N", 0.2526, 0.615, 0.946]]}, "notes_on_the_results": {"known_limit": "Against 12 measured cases on GaN and SiC, ten of this method's conduction edges were within about 0.8 eV, as often high as low. MgO's was about 3 eV too low, and that of an oxide of Al and Ti 1.5 eV too high. So a change in the barrier for electrons between insulators was no better than predicting none. "}, "run_times": ["r²SCAN and HSE06 on the channel's crystal in our DFT code (4 atoms): 11 s on 16 vCPUs (Intel Xeon).", "melt, quench and vibrations of the glass with PET-MAD, 6 runs (121 atoms): 1,070 to 2,894 s each on 4 vCPUs (AMD EPYC, Intel Xeon).", "r²SCAN relaxation of the glass in our DFT code, 6 runs (121 atoms): 257 to 461 s each on 16 vCPUs (Intel Xeon).", "levels of the glass in our DFT code, once with HSE06 and twice with dielectric-dependent PBE0, 6 runs (121 atoms): 355 to 848 s each on 16 vCPUs (Intel Xeon).", "melt and quench of the insulator on the channel with PET-MAD, 10 runs (303 atoms): 591 to 1,480 s each on 16 vCPUs (AMD EPYC, Intel Xeon).", "r²SCAN relaxation of the stack in our DFT code, 10 runs (393 atoms): 342 to 1,116 s each on 16 vCPUs (Intel Xeon)."]}